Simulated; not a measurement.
{"series": "Responses to fields and strains: GaN with 12 X on cation sites and 6 Nb on cation sites, in a cell of 48 formula units, stress-free", "what_changes": "the element X", "about": "These values are gathered from the members' own records, and the series may have further members that aren't given here. A pair of members is compared in the methods that have both. The methods disagree on it if two put it in opposite orders, each by more than any stated margin, and it's otherwise too close to tell if one is within that margin. Signs are counted likewise. A percentage is null where the mean size is within the margin. Agreement between methods doesn't show that they're right.", "quantities": [{"quantity": "the wurtzite phase's static permittivity along c", "methods_and_checks": ["DFT, for one domain at 0 K, from structures that the learned potential PET-MAD proposed. Each functional has its own relaxations. Against measurements, the static permittivity of stress-free cells in r²SCAN+rVV10 had errors of +0 to +1% (2 values) in GaN."], "members": [{"member": "Mg", "r²SCAN+rVV10": 12.78, "r²SCAN": 12.89, "PBEsol": 13.76, "LDA": 13.31, "HSE06": 12.61}, {"member": "Ca", "r²SCAN+rVV10": 15.22, "r²SCAN": 16.09, "PBEsol": 15.89, "LDA": 15.1, "HSE06": 14.24}, {"member": "Zn", "r²SCAN+rVV10": 13.88, "r²SCAN": 14.03, "PBEsol": 15.0, "LDA": 14.5, "HSE06": 13.56}], "agreement": {"margin": 0.05, "all methods": {"on_each_member's_sign": {"agree": 3, "disagree": 0}, "on_each_pair's_order": {"agree": 3, "disagree": 0}}, "r²SCAN against r²SCAN+rVV10": {"on_each_member's_sign": {"agree": 3, "disagree": 0}, "on_each_pair's_order": {"agree": 3, "disagree": 0}, "mean_difference": 0.377, "mean_absolute_difference_as_percent_of_the_mean_size": 2.7, "mean_absolute_difference_in_changes_between_members_as_percent_of_their_mean_size": 31.1}, "PBEsol against r²SCAN+rVV10": {"on_each_member's_sign": {"agree": 3, "disagree": 0}, "on_each_pair's_order": {"agree": 3, "disagree": 0}, "mean_difference": 0.923, "mean_absolute_difference_as_percent_of_the_mean_size": 6.6, "mean_absolute_difference_in_changes_between_members_as_percent_of_their_mean_size": 18.4}, "LDA against r²SCAN+rVV10": {"on_each_member's_sign": {"agree": 3, "disagree": 0}, "on_each_pair's_order": {"agree": 3, "disagree": 0}, "mean_difference": 0.343, "mean_absolute_difference_as_percent_of_the_mean_size": 3.0, "mean_absolute_difference_in_changes_between_members_as_percent_of_their_mean_size": 30.3}, "HSE06 against r²SCAN+rVV10": {"on_each_member's_sign": {"agree": 3, "disagree": 0}, "on_each_pair's_order": {"agree": 3, "disagree": 0}, "mean_difference": -0.49, "mean_absolute_difference_as_percent_of_the_mean_size": 3.5, "mean_absolute_difference_in_changes_between_members_as_percent_of_their_mean_size": 33.2}}}, {"quantity": "the wurtzite phase's e33, in C/m²", "methods_and_checks": ["DFT, for one domain at 0 K, from structures that the learned potential PET-MAD proposed. Each functional has its own relaxations. This quantity wasn't checked against measurements in GaN."], "members": [{"member": "Mg", "r²SCAN+rVV10": 1.28, "r²SCAN": 1.18, "PBEsol": 1.27, "LDA": 1.4, "HSE06": 1.17}, {"member": "Ca", "r²SCAN+rVV10": 0.27, "r²SCAN": -0.07, "PBEsol": 0.44, "LDA": 0.61, "HSE06": -0.12}, {"member": "Zn", "r²SCAN+rVV10": 1.08, "r²SCAN": 0.98, "PBEsol": 1.08, "LDA": 1.2, "HSE06": 0.96}], "agreement": {"margin": 0.015, "all methods": {"on_each_member's_sign": {"agree": 2, "disagree": 1}, "on_each_pair's_order": {"agree": 3, "disagree": 0}}, "r²SCAN against r²SCAN+rVV10": {"on_each_member's_sign": {"agree": 2, "disagree": 1}, "on_each_pair's_order": {"agree": 3, "disagree": 0}, "mean_difference": -0.18, "mean_absolute_difference_as_percent_of_the_mean_size": 20.5, "mean_absolute_difference_in_changes_between_members_as_percent_of_their_mean_size": 23.8}, "PBEsol against r²SCAN+rVV10": {"on_each_member's_sign": {"agree": 3, "disagree": 0}, "on_each_pair's_order": {"agree": 3, "disagree": 0}, "mean_difference": 0.0533, "mean_absolute_difference_as_percent_of_the_mean_size": 6.8, "mean_absolute_difference_in_changes_between_members_as_percent_of_their_mean_size": 17.8}, "LDA against r²SCAN+rVV10": {"on_each_member's_sign": {"agree": 3, "disagree": 0}, "on_each_pair's_order": {"agree": 3, "disagree": 0}, "mean_difference": 0.193, "mean_absolute_difference_as_percent_of_the_mean_size": 22.1, "mean_absolute_difference_in_changes_between_members_as_percent_of_their_mean_size": 21.8}, "HSE06 against r²SCAN+rVV10": {"on_each_member's_sign": {"agree": 2, "disagree": 1}, "on_each_pair's_order": {"agree": 3, "disagree": 0}, "mean_difference": -0.207, "mean_absolute_difference_as_percent_of_the_mean_size": 23.6, "mean_absolute_difference_in_changes_between_members_as_percent_of_their_mean_size": 27.7}}}, {"quantity": "the wurtzite phase's d33 with its plane clamped, in pm/V", "methods_and_checks": ["DFT, for one domain at 0 K, from structures that the learned potential PET-MAD proposed. Each functional has its own relaxations. This quantity wasn't checked against measurements in GaN."], "members": [{"member": "Mg", "r²SCAN+rVV10": 4.95, "r²SCAN": 4.58, "PBEsol": 5.25, "LDA": 5.47, "HSE06": 4.53}, {"member": "Ca", "r²SCAN+rVV10": 1.75, "r²SCAN": -0.5, "PBEsol": 2.82, "LDA": 3.76, "HSE06": -0.83}, {"member": "Zn", "r²SCAN+rVV10": 3.62, "r²SCAN": 3.31, "PBEsol": 3.8, "LDA": 3.94, "HSE06": 3.25}], "agreement": {"margin": 0.05, "all methods": {"on_each_member's_sign": {"agree": 2, "disagree": 1}, "on_each_pair's_order": {"agree": 3, "disagree": 0}}, "r²SCAN against r²SCAN+rVV10": {"on_each_member's_sign": {"agree": 2, "disagree": 1}, "on_each_pair's_order": {"agree": 3, "disagree": 0}, "mean_difference": -0.977, "mean_absolute_difference_as_percent_of_the_mean_size": 28.4, "mean_absolute_difference_in_changes_between_members_as_percent_of_their_mean_size": 60.6}, "PBEsol against r²SCAN+rVV10": {"on_each_member's_sign": {"agree": 3, "disagree": 0}, "on_each_pair's_order": {"agree": 3, "disagree": 0}, "mean_difference": 0.517, "mean_absolute_difference_as_percent_of_the_mean_size": 15.0, "mean_absolute_difference_in_changes_between_members_as_percent_of_their_mean_size": 27.8}, "LDA against r²SCAN+rVV10": {"on_each_member's_sign": {"agree": 3, "disagree": 0}, "on_each_pair's_order": {"agree": 3, "disagree": 0}, "mean_difference": 0.95, "mean_absolute_difference_as_percent_of_the_mean_size": 27.6, "mean_absolute_difference_in_changes_between_members_as_percent_of_their_mean_size": 52.8}, "HSE06 against r²SCAN+rVV10": {"on_each_member's_sign": {"agree": 2, "disagree": 1}, "on_each_pair's_order": {"agree": 3, "disagree": 0}, "mean_difference": -1.12, "mean_absolute_difference_as_percent_of_the_mean_size": 32.7, "mean_absolute_difference_in_changes_between_members_as_percent_of_their_mean_size": 69.1}}}, {"quantity": "the wurtzite phase's thickness coupling kt², in %", "methods_and_checks": ["DFT, for one domain at 0 K, from structures that the learned potential PET-MAD proposed. Each functional has its own relaxations. This quantity wasn't checked against measurements in GaN."], "members": [{"member": "Mg", "r²SCAN+rVV10": 5.3, "r²SCAN": 4.5, "PBEsol": 5.2, "LDA": 6.1, "HSE06": 4.6}, {"member": "Ca", "r²SCAN+rVV10": 0.4, "r²SCAN": 0.0, "PBEsol": 0.9, "LDA": 1.7, "HSE06": 0.1}, {"member": "Zn", "r²SCAN+rVV10": 3.1, "r²SCAN": 2.5, "PBEsol": 3.0, "LDA": 3.5, "HSE06": 2.5}], "agreement": {"margin": 0.15, "all methods": {"on_each_member's_sign": {"agree": 2, "disagree": 0, "too_close_to_tell": 1}, "on_each_pair's_order": {"agree": 3, "disagree": 0}}, "r²SCAN against r²SCAN+rVV10": {"on_each_member's_sign": {"agree": 2, "disagree": 0, "too_close_to_tell": 1}, "on_each_pair's_order": {"agree": 3, "disagree": 0}, "mean_difference": -0.6, "mean_absolute_difference_as_percent_of_the_mean_size": 20.5, "mean_absolute_difference_in_changes_between_members_as_percent_of_their_mean_size": 8.2}, "PBEsol against r²SCAN+rVV10": {"on_each_member's_sign": {"agree": 3, "disagree": 0}, "on_each_pair's_order": {"agree": 3, "disagree": 0}, "mean_difference": 0.1, "mean_absolute_difference_as_percent_of_the_mean_size": 8.0, "mean_absolute_difference_in_changes_between_members_as_percent_of_their_mean_size": 12.2}, "LDA against r²SCAN+rVV10": {"on_each_member's_sign": {"agree": 3, "disagree": 0}, "on_each_pair's_order": {"agree": 3, "disagree": 0}, "mean_difference": 0.833, "mean_absolute_difference_as_percent_of_the_mean_size": 28.4, "mean_absolute_difference_in_changes_between_members_as_percent_of_their_mean_size": 18.4}, "HSE06 against r²SCAN+rVV10": {"on_each_member's_sign": {"agree": 2, "disagree": 0, "too_close_to_tell": 1}, "on_each_pair's_order": {"agree": 3, "disagree": 0}, "mean_difference": -0.533, "mean_absolute_difference_as_percent_of_the_mean_size": 18.2, "mean_absolute_difference_in_changes_between_members_as_percent_of_their_mean_size": 8.2}}}, {"quantity": "the wurtzite phase's C33, in GPa", "methods_and_checks": ["DFT, for one domain at 0 K, from structures that the learned potential PET-MAD proposed. Each functional has its own relaxations. Against measurements, the stiffness of stress-free cells in r²SCAN+rVV10 had errors of −2 to +5% (5 values) in GaN."], "members": [{"member": "Mg", "r²SCAN+rVV10": 260.0, "r²SCAN": 258.0, "PBEsol": 243.0, "LDA": 257.0, "HSE06": 259.0}, {"member": "Ca", "r²SCAN+rVV10": 156.0, "r²SCAN": 146.0, "PBEsol": 157.0, "LDA": 163.0, "HSE06": 142.0}, {"member": "Zn", "r²SCAN+rVV10": 300.0, "r²SCAN": 297.0, "PBEsol": 284.0, "LDA": 304.0, "HSE06": 295.0}], "agreement": {"margin": 1.5, "all methods": {"on_each_member's_sign": {"agree": 3, "disagree": 0}, "on_each_pair's_order": {"agree": 3, "disagree": 0}}, "r²SCAN against r²SCAN+rVV10": {"on_each_member's_sign": {"agree": 3, "disagree": 0}, "on_each_pair's_order": {"agree": 3, "disagree": 0}, "mean_difference": -5.0, "mean_absolute_difference_as_percent_of_the_mean_size": 2.1, "mean_absolute_difference_in_changes_between_members_as_percent_of_their_mean_size": 5.6}, "PBEsol against r²SCAN+rVV10": {"on_each_member's_sign": {"agree": 3, "disagree": 0}, "on_each_pair's_order": {"agree": 3, "disagree": 0}, "mean_difference": -10.7, "mean_absolute_difference_as_percent_of_the_mean_size": 4.7, "mean_absolute_difference_in_changes_between_members_as_percent_of_their_mean_size": 12.5}, "LDA against r²SCAN+rVV10": {"on_each_member's_sign": {"agree": 3, "disagree": 0}, "on_each_pair's_order": {"agree": 3, "disagree": 0}, "mean_difference": 2.67, "mean_absolute_difference_as_percent_of_the_mean_size": 2.0, "mean_absolute_difference_in_changes_between_members_as_percent_of_their_mean_size": 6.9}, "HSE06 against r²SCAN+rVV10": {"on_each_member's_sign": {"agree": 3, "disagree": 0}, "on_each_pair's_order": {"agree": 3, "disagree": 0}, "mean_difference": -6.67, "mean_absolute_difference_as_percent_of_the_mean_size": 2.8, "mean_absolute_difference_in_changes_between_members_as_percent_of_their_mean_size": 9.0}}}]}